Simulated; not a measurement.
{"formula": "Sc2CoCuIn4", "space_group": "Amm2", "property": "Bader charges", "method": {"name": "r²SCAN, with Bader's analysis of the density", "program": "our DFT code", "known_error": "In our tests on over 100 crystals, our DFT code's and VASP's mean charges of an element differed by 0.01 e in the median, and by about 0.3 e at most, in perchlorates, where our DFT code's match a calculation with all the electrons."}, "notes": ["Sites are numbered by element in the order of the structure's list, and are given only where an element's atoms differ by 0.05 e or more.", "A Bader charge is not an oxidation state: in a salt it's usually smaller, and in an alloy it also counts how the atoms share the space.", "Our own script averages the atoms' charges, and gives any maximum of the density on a bond between two like atoms of a non-metal or metalloid to those atoms.", "Electrons between the atoms, as in an electride, count as an atom's unless the density has a maximum there.", "The remaining notes are on the crystal's structure and ground state.", "r²SCAN puts the magnetic metals Cr, Fe and Co too low in energy beside many of their compounds, so one that has been made can seem unstable, most of all where that element is among its competing phases."], "caution": "The crystal's structure or ground state is in some doubt; see the notes after the results.", "structure": {"cell": {"a": 7.207, "b": 4.215, "c": 10.156}, "sites": [["Sc", "2a", 0, 0, 0], ["Sc", "2b", 0.5, 0, 0.1378], ["Co", "2a", 0, 0, 0.2747], ["Cu", "2b", 0.5, 0, 0.8556], ["In", "4c", 0.2007, 0, 0.7058], ["In", "4c", 0.2945, 0, 0.4263]], "relaxed_in": "r²SCAN", "starting_structure": "a calculated one from the Open Quantum Materials Database"}, "values": {"mean_charges_e": {"Sc": 1.5, "Co": -0.85, "Cu": -0.83, "In": -0.33}, "charges_of_unlike_sites_e": {"In1": -0.3, "In2": -0.36}, "mean_basin_volumes_Å3": {"Sc": 12.9, "Co": 17.7, "Cu": 17.8, "In": 23.2}}, "ground_state": {"method": "r²SCAN", "program": "our DFT code", "energy_above_hull_meV_per_atom": 72, "magnetic_order": "antiferromagnetic"}, "notes_on_the_results": {"notes": ["The remaining notes are on the crystal's structure and ground state.", "Only some starts reach its moments, and DFT often gives such a metal moments that the real one lacks, so this one's may not be real."]}, "run_times": {"this_property": ["Our DFT code, r²SCAN single point with Bader charges (16 atoms, 320 k-points, spin-polarised): 6.2 min on 16 vCPUs (AMD EPYC)."]}}